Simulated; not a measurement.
{"formula": "PtGa2", "space_group": "Fm-3m", "property": "Raman spectrum", "method": {"name": "harmonic modes at Γ, from force constants by perturbation theory in r²SCAN", "program": "The DFT code, with our own scripts for the modes and their symmetries", "known_error": "In our tests on 8 metals, half of 23 measured Raman lines were met within 2.1%, but three were 13 to 15% off."}, "notes": ["The lines' areas aren't calculated.", "The k-points can move a metal's low modes far: in our tests a denser mesh raised one by half in one metal, and made a large imaginary one real in another.", "The values leave out spin–orbit coupling."], "caution": "Some of these results are doubtful; see the notes after them.", "values": {"lines_allowed_by_symmetry": 1, "strongest_line_cm-1": 166, "strongest_line_percent_of_area": null, "strongest_line_efficiency_1e-9_per_cm_per_sr": null, "total_efficiency_1e-9_per_cm_per_sr": null, "lines": [{"frequency_cm-1": 166, "symmetry": "T2g", "kinetic_energy_and_motion": "Ga 100%"}], "optical_modes_by_where_symmetry_allows_them": {"Raman": "T2g", "infrared": "T1u"}}, "structure": {"cell": {"a": 5.935}, "sites": [["Pt", "4a", 0, 0, 0], ["Ga", "8c", 0.25, 0.25, 0.25]], "relaxed_in": "r²SCAN", "starting_structure": "a measured one from the Crystallography Open Database"}, "ground_state": {"method": "r²SCAN", "program": "dft", "energy_above_hull_meV_per_atom": 0, "magnetic_order": "none"}, "notes_on_the_results": {"notes": ["In r²SCAN the crystal has no gap, so any laser would be in resonance.", "A separate calculation of its harmonic spectrum, by frozen waves, found no imaginary mode at its own wavevectors."]}, "run_times": {"this_property": ["r²SCAN DFPT Γ-point phonons with their ground state (3 atoms, 16×16×16 k-mesh): 54 s on 16 vCPUs (AMD EPYC)."]}}